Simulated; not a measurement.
{"case": "C in place of Si at the interface of Al(001) on Si(001)", "method": "The results below are calculated by density functional theory, and not measured. Each follows the name of its functional. The learned potential PET-MAD relaxed 174 starting structures. From its lowest, r²SCAN in our DFT code (PAW, 500 eV, Gaussian smearing of 0.1 eV) relaxed 12 to 0.02 eV/Å on a shifted 3×3 k-mesh, and gave the listed sites' values on 6×6. The slab has a dipole correction. Its two ends are held, at the distance that PET-MAD's relaxation or else the clean cell gave, unless r²SCAN's stress across it was over 0.3 GPa and so reset that. HSE06, also in our DFT code, ran on the whole cell at r²SCAN's structures. Its value is its difference from r²SCAN on 4×4, added to r²SCAN's. Taking that on 3×3 instead moves the energies and shifts that are given by up to 0.03 eV. For 3 of HSE06's sites our DFT code warned that a state with a gap or unpaired electrons might lie lower, which wasn't pursued. Band edges are the bulk crystal's in the same functional, placed in the cell by the potential at its atoms. For the lower density, only each region's lowest site, and any undistorted rival of a distorted one, were relaxed again by r²SCAN in a wider cell, with spin where they had it and values on 2×2. The meshes leave a change of under about 0.03 eV between the densities unresolved. A site has spin only where a moment is given. Nothing has spin–orbit coupling.", "check_against_measurements": "This method failed its check against measurements: r²SCAN missed 14 segregation and partition energies at silicides and germanides by 0.46 eV (root mean square), against 0.28 eV for guessing zero, though nearly all of those rest on one study each and about half weren't at equilibrium. Its shifts at the lowest site missed 22 measured changes in the effective barrier, mostly at unknown densities of dopant, by 0.26 eV, against 0.29 eV for guessing no change, and had the right sign for only 11 of the 15 that were 0.1 eV or more. No measurement tested the segregation energy from the semiconductor's interior, which site is lowest, the barriers themselves, or any value in HSE06 or at the lower density.", "numerical_checks": "In 24 cases at contacts, r²SCAN single points in VASP came within 0.08 eV of our DFT code's for one segregation energy each and any shift, and a finer k-mesh moved those by up to 0.04 eV. A longer search found no lower site for that energy but for a form of Se in Si that only a dense sheet can take. A slab thinner by a fifth moved four dopants' energies at one contact by up to 0.07 eV from the semiconductor's interior and 0.13 eV from the metal's.", "limits": "This is one ordered interface at 0 K, with one dopant atom in each cell. It has no steps, dislocations, vacancies, clusters or second phases, which can dominate a real sample, and nothing tests whether so much of the dopant would dissolve.", "interface": "Calculated figures here are r²SCAN's, unless another method is named. Al (fcc, space group Fm-3m, with a = 3.99 Å before straining) is laid with its (001) face on Si(001), and its [1 0 0] direction along the semiconductor's [1 1 0]. The semiconductor has r²SCAN's own lattice, and the contact is strained to fit it, by −3.6% both along that direction and across it. That leaves it under a mean compression of 4.2 GPa, which a relaxed film lacks. That stress raises a dopant's energy inside the contact by about 0.13 eV for each 5 Å³ that it adds, and does the opposite for one that shrinks the crystal. This orientation was picked because it fits a small cell, and needn't be the one in which a real film grows. The Si ends in a plane of 4 Si. The next plane has 4 Al, and the one over it 8 Al. The bonds from the semiconductor to the contact, up to 1.2 times the sum of the covalent radii, are 8 Si–Al of 2.47 Å. The slab has 28 Å of the semiconductor under 14 Å of the contact. The contact's far face is held on the strained crystal's sites, and is bare. Hydrogen closes every bond of the semiconductor's far face. The learned potential PET-MAD searched over where the contact begins and how the two lie, with single atoms of Al added or removed, and r²SCAN relaxed 10 of its lowest structures. The lowest of those was taken. Short anneals with that potential then found no lower arrangement of the same atoms. The search may have missed a lower structure, and kept only abrupt ones, so any mixing or further reaction of the two crystals is left out. The structure wasn't compared with a measured one.", "definitions": "The segregation energy is that of the cell with C on the lowest site found at the interface, less that with it on the lowest found in one side's interior, both in place of Si. It is negative where the dopant prefers the interface, which reaches from about 3.7 Å under the boundary to 3.8 Å over it. The boundary is the height at which Si, below, meets Al. The energies in sites count from that lowest site at the interface. Every cell is neutral and has one dopant, so in an interior too the dopants form a sheet. Its carriers can pass to the other side, 1 to 2 nm away, so that reference isn't a bulk crystal's at a set Fermi level. The shift is the doped cell's barrier for electrons less the clean cell's, from the electrostatic potential at the deep atoms of each side, so that it includes any band bending in the first 1 to 2 nm. The barrier for holes changes by as much the other way. A barrier lies between the Fermi level and a band edge of bulk Si, and is negative where the Fermi level is in that band. C was also tried in place of Al or as an interstitial, with DFT only where the potential put that near the lowest. Sites that replace different atoms are compared at the chemical potentials that the crystals Si and Al set.", "warnings": ["Some of these results are doubtful; see the notes after them."], "dopant_density_in_1e14_per_cm2": 1.69, "segregation_energy_eV": {"from the interior of Si": {"r2SCAN": -1.16, "HSE06": -1.19}}, "electron_barrier_shift_eV": {"r2SCAN": 0.01, "HSE06": -0.01}, "lowest_site_at_the_interface": {"relaxed_in": "r2SCAN", "place": "the first atomic layer of Si", "sort": "in place of Si", "height_over_the_boundary_A": -0.9, "neighbours": "2 Si at 1.96 Å and 2 Al at 2.03 Å", "replaces_atom": 81}, "barriers_eV": {"r2SCAN": {"clean": {"for electrons": 0.63, "for holes": 0.15}, "doped": {"for electrons": 0.64, "for holes": 0.14}}, "HSE06": {"clean": {"for electrons": 0.87, "for holes": 0.28}, "doped": {"for electrons": 0.86, "for holes": 0.29}}}, "at_a_lower_density_in_r2SCAN": {"dopant_density_in_1e14_per_cm2": 0.42, "segregation_energy_eV": {"from the interior of Si": -1.22}, "electron_barrier_shift_eV": 0.02, "neighbours_at_the_interface": "2 Si at 1.92 Å and 2 Al at 2.02 Å"}, "over_all_sorts_of_site_in_r2SCAN": {"lowest_sort": {"at the interface": "in place of Si", "inside Si": "in place of Si", "inside Al": "as an interstitial"}, "segregation_energy_eV": {"from the interior of Si": -1.16, "from the interior of Al": -0.96}, "electron_barrier_shift_eV": 0.01}, "sites": [{"relaxed_in": "r2SCAN", "place": "the interior of Si", "sort": "in place of Si", "height_over_the_boundary_A": -15.7, "neighbours": "4 Si at 2.03 Å", "replaces_atom": 43, "counts_as_the_interface": false, "energy_eV": {"r2SCAN": 1.16, "HSE06": 1.19}}, {"relaxed_in": "r2SCAN", "place": "the sixth atomic layer of Si", "sort": "in place of Si", "height_over_the_boundary_A": -7.6, "neighbours": "4 Si at 2.02 to 2.03 Å", "replaces_atom": 49, "counts_as_the_interface": false, "energy_eV": {"r2SCAN": 1.13}}, {"relaxed_in": "r2SCAN", "place": "the third atomic layer of Si", "sort": "in place of Si", "height_over_the_boundary_A": -3.6, "neighbours": "4 Si at 2.01 Å", "replaces_atom": 79, "counts_as_the_interface": true, "energy_eV": {"r2SCAN": 1.01, "HSE06": 1.02}, "electron_barrier_shift_eV": {"r2SCAN": 0.01, "HSE06": 0.0}}, {"relaxed_in": "r2SCAN", "place": "the second atomic layer of Si", "sort": "in place of Si", "height_over_the_boundary_A": -2.4, "neighbours": "4 Si at 1.98 to 1.99 Å", "replaces_atom": 80, "counts_as_the_interface": true, "energy_eV": {"r2SCAN": 0.87}, "electron_barrier_shift_eV": {"r2SCAN": -0.04}}, {"relaxed_in": "r2SCAN", "place": "the first atomic layer of Si", "sort": "in place of Si", "height_over_the_boundary_A": -0.9, "neighbours": "2 Si at 1.96 Å and 2 Al at 2.03 Å", "replaces_atom": 81, "counts_as_the_interface": true, "energy_eV": {"r2SCAN": 0.0, "HSE06": 0.0}, "electron_barrier_shift_eV": {"r2SCAN": 0.01, "HSE06": -0.01}}, {"relaxed_in": "r2SCAN", "place": "the interior of Al", "sort": "as an interstitial", "height_over_the_boundary_A": 6.7, "neighbours": "6 Al at 2.01 to 2.25 Å", "counts_as_the_interface": false, "energy_eV": {"r2SCAN": 0.96}}, {"relaxed_in": "r2SCAN", "place": "the interior of Al", "sort": "as an interstitial", "height_over_the_boundary_A": 9.0, "neighbours": "6 Al at 2.00 to 2.12 Å", "counts_as_the_interface": false, "energy_eV": {"r2SCAN": 1.19}}], "change_in_an_electrons_potential_energy": {"about": "In r²SCAN, with the dopant on that lowest site: the median over the other atoms in slices of 4 Å, against the deep atoms of Si.", "height_over_the_boundary_A": [-29, -25, -21, -18, -15, -11, -6, -2, 2, 6, 10, 14], "eV": [0.0, 0.0, 0.0, 0.0, 0.0, 0.0, 0.0, -0.03, -0.01, -0.01, -0.01, -0.01]}, "structures": {"about": "Cartesian positions in Å, both relaxed in r²SCAN. The doped one has the lowest site at the interface, and began from PET-MAD's relaxed structure. Atoms count from 1.", "cell": [[7.6993, 0.0, 0.0], [0.0, 7.6993, 0.0], [0.0, 0.0, 58.7949]], "boundary_z": 37.15, "held_atoms": [1, 2, 9, 10, 17, 18, 25, 26, 33, 34, 35, 36, 37, 38, 39, 40, 120, 121, 125, 126, 130, 131, 135, 136, 140, 141, 145, 146, 150, 151, 155, 156], "clean": ["Si 3.554 3.855 7.652", "Si 3.903 5.779 8.937", "Si 5.823 1.931 10.297", "Si 5.786 3.855 11.657", "Si 0.012 0.006 13.018", "Si 0.014 1.931 14.380", "Si 1.939 5.780 15.741", "Si 1.939 0.006 17.103", "Si 3.555 0.004 7.651", "Si 3.902 1.929 8.937", "Si 5.823 5.780 10.297", "Si 5.786 0.006 11.657", "Si 0.012 3.856 13.018", "Si 0.014 5.780 14.379", "Si 1.939 1.931 15.741", "Si 1.939 3.855 17.103", "Si 7.404 3.855 7.652", "Si 0.053 5.780 8.937", "Si 1.974 1.931 10.297", "Si 1.937 3.856 11.657", "Si 3.861 0.006 13.018", "Si 3.864 1.931 14.380", "Si 5.789 5.780 15.741", "Si 5.788 0.006 17.103", "Si 7.404 0.006 7.652", "Si 0.053 1.931 8.937", "Si 1.973 5.780 10.297", "Si 1.936 0.006 11.657", "Si 3.861 3.856 13.018", "Si 3.864 5.780 14.380", "Si 5.789 1.931 15.741", "Si 5.788 3.856 17.103", "H 2.081 3.857 7.451", "H 4.120 3.857 6.278", "H 2.081 0.005 7.449", "H 4.121 0.006 6.278", "H 0.270 3.855 6.278", "H 5.930 3.857 7.451", "H 5.930 0.009 7.452", "H 0.269 0.007 6.278", "Si 3.864 3.855 18.464", "Si 3.864 5.780 19.826", "Si 5.788 1.931 21.188", "Si 5.788 3.856 22.549", "Si 0.014 0.006 23.911", "Si 0.014 1.931 25.272", "Si 1.939 5.780 26.633", "Si 1.939 0.006 27.994", "Si 3.863 3.856 29.355", "Si 3.864 0.006 18.464", "Si 3.864 1.931 19.826", "Si 5.788 5.781 21.188", "Si 5.788 0.006 22.549", "Si 0.014 3.856 23.911", "Si 0.014 5.781 25.272", "Si 1.939 1.931 26.633", "Si 1.939 3.856 27.994", "Si 3.863 0.006 29.355", "Si 0.014 3.856 18.464", "Si 0.014 5.780 19.826", "Si 1.939 1.931 21.188", "Si 1.939 3.856 22.549", "Si 3.863 0.006 23.911", "Si 3.863 1.931 25.272", "Si 5.788 5.780 26.633", "Si 5.788 0.006 27.994", "Si 0.014 3.856 29.355", "Si 0.014 0.006 18.464", "Si 0.014 1.931 19.826", "Si 1.939 5.780 21.188", "Si 1.939 0.006 22.549", "Si 3.863 3.856 23.911", "Si 3.863 5.781 25.272", "Si 5.788 1.931 26.633", "Si 5.788 3.856 27.994", "Si 0.014 0.006 29.355", "Si 3.863 5.781 30.716", "Si 5.788 1.931 32.077", "Si 5.788 3.856 33.435", "Si 0.014 0.006 34.800", "Si 0.014 1.931 36.151", "Si 3.863 1.931 30.716", "Si 5.788 5.781 32.077", "Si 5.788 0.006 33.435", "Si 0.014 3.856 34.800", "Si 0.014 5.781 36.151", "Al 5.788 1.931 37.675", "Al 3.863 1.932 39.678", "Al 1.939 1.932 41.800", "Al 1.939 0.007 39.633", "Al 0.014 0.007 41.748", "Al 5.788 5.781 37.675", "Al 3.863 5.781 39.678", "Al 1.939 5.781 41.800", "Al 1.938 3.856 39.633", "Al 0.014 3.856 41.748", "Si 0.014 5.780 30.716", "Si 1.939 1.931 32.077", "Si 1.939 3.856 33.435", "Si 3.863 0.006 34.800", "Si 3.863 1.931 36.151", "Si 0.014 1.931 30.716", "Si 1.939 5.781 32.077", "Si 1.939 0.006 33.435", "Si 3.863 3.856 34.800", "Si 3.863 5.781 36.151", "Al 1.938 1.931 37.675", "Al 0.014 1.931 39.678", "Al 5.788 1.932 41.800", "Al 5.788 0.007 39.633", "Al 3.863 0.007 41.748", "Al 1.938 5.781 37.675", "Al 0.014 5.781 39.678", "Al 5.788 5.781 41.800", "Al 5.788 3.856 39.633", "Al 3.863 3.856 41.748", "Al 3.863 1.932 43.918", "Al 1.938 1.932 45.996", "Al 0.014 1.932 48.090", "Al 5.788 1.932 50.223", "Al 3.859 1.932 52.295", "Al 1.939 0.007 43.880", "Al 0.014 0.007 45.993", "Al 5.788 0.007 48.079", "Al 3.863 0.007 50.223", "Al 1.935 0.007 52.295", "Al 3.863 5.781 43.918", "Al 1.938 5.781 45.996", "Al 0.014 5.781 48.090", "Al 5.788 5.782 50.223", "Al 3.859 5.782 52.295", "Al 1.939 3.857 43.880", "Al 0.014 3.857 45.993", "Al 5.788 3.857 48.079", "Al 3.863 3.857 50.223", "Al 1.935 3.857 52.295", "Al 0.014 1.932 43.918", "Al 5.788 1.932 45.996", "Al 3.863 1.932 48.090", "Al 1.938 1.932 50.223", "Al 0.010 1.932 52.295", "Al 5.788 0.007 43.880", "Al 3.863 0.007 45.993", "Al 1.939 0.007 48.079", "Al 0.013 0.007 50.223", "Al 5.784 0.007 52.295", "Al 0.014 5.781 43.918", "Al 5.788 5.781 45.996", "Al 3.863 5.781 48.090", "Al 1.938 5.782 50.223", "Al 0.010 5.782 52.295", "Al 5.788 3.857 43.880", "Al 3.863 3.857 45.993", "Al 1.939 3.857 48.079", "Al 0.013 3.857 50.223", "Al 5.784 3.857 52.295"], "doped": ["Si 3.554 3.855 7.984", "Si 3.903 5.779 9.269", "Si 5.823 1.930 10.627", "Si 5.786 3.855 11.986", "Si 0.012 0.006 13.346", "Si 0.014 1.930 14.707", "Si 1.939 5.780 16.067", "Si 1.939 0.005 17.428", "Si 3.555 0.004 7.983", "Si 3.902 1.929 9.268", "Si 5.823 5.780 10.628", "Si 5.786 0.006 11.986", "Si 0.012 3.855 13.346", "Si 0.014 5.780 14.706", "Si 1.939 1.930 16.068", "Si 1.939 3.856 17.428", "Si 7.404 3.855 7.984", "Si 0.053 5.780 9.269", "Si 1.973 1.930 10.627", "Si 1.937 3.855 11.986", "Si 3.861 0.006 13.346", "Si 3.864 1.930 14.707", "Si 5.789 5.780 16.067", "Si 5.789 0.005 17.428", "Si 7.404 0.006 7.984", "Si 0.053 1.931 9.269", "Si 1.974 5.780 10.627", "Si 1.936 0.006 11.987", "Si 3.861 3.855 13.346", "Si 3.864 5.780 14.706", "Si 5.788 1.930 16.068", "Si 5.789 3.856 17.428", "H 2.081 3.857 7.783", "H 4.120 3.857 6.610", "H 2.081 0.005 7.781", "H 4.121 0.006 6.610", "H 0.270 3.855 6.610", "H 5.930 3.857 7.782", "H 5.930 0.009 7.784", "H 0.269 0.007 6.610", "Si 3.864 3.856 18.789", "Si 3.864 5.780 20.152", "Si 5.789 1.930 21.507", "Si 5.790 3.852 22.871", "Si 0.014 0.011 24.233", "Si 0.014 1.930 25.606", "Si 1.939 5.780 26.940", "Si 1.943 -0.008 28.313", "Si 3.864 3.883 29.682", "Si 3.864 0.004 18.789", "Si 3.864 1.930 20.147", "Si 5.790 5.780 21.513", "Si 5.790 0.008 22.871", "Si 0.014 3.849 24.233", "Si 0.014 5.780 25.583", "Si 1.945 1.930 26.965", "Si 1.943 3.869 28.313", "Si 3.864 -0.023 29.682", "Si 0.014 3.856 18.788", "Si 0.014 5.780 20.150", "Si 1.939 1.930 21.507", "Si 1.938 3.852 22.871", "Si 3.864 0.009 24.229", "Si 3.864 1.930 25.596", "Si 5.789 5.780 26.940", "Si 5.784 -0.008 28.313", "Si 0.014 3.866 29.665", "Si 0.014 0.005 18.788", "Si 0.014 1.930 20.147", "Si 1.938 5.780 21.513", "Si 1.938 0.008 22.871", "Si 3.864 3.852 24.229", "Si 3.864 5.780 25.583", "Si 5.783 1.930 26.965", "Si 5.784 3.869 28.313", "Si 0.014 -0.005 29.665", "Si 3.864 5.780 31.104", "Si 5.779 1.930 32.339", "Si 5.814 3.802 33.753", "Si 0.014 0.280 35.148", "C 0.014 1.931 36.197", "Si 3.864 1.930 30.985", "Si 5.824 5.780 32.452", "Si 5.813 0.059 33.753", "Si 0.014 3.582 35.148", "Si 0.014 5.780 36.285", "Al 6.172 1.931 37.522", "Al 3.863 1.932 39.414", "Al 1.965 1.931 41.793", "Al 1.932 0.039 39.653", "Al 0.014 0.005 41.779", "Al 5.814 5.780 37.786", "Al 3.863 5.781 39.701", "Al 1.946 5.781 41.829", "Al 1.931 3.824 39.653", "Al 0.014 3.858 41.779", "Si 0.014 5.780 31.043", "Si 1.949 1.930 32.339", "Si 1.913 3.803 33.752", "Si 3.863 0.048 35.074", "Si 3.863 1.931 36.509", "Si 0.014 1.930 31.001", "Si 1.904 5.780 32.451", "Si 1.913 0.059 33.753", "Si 3.863 3.813 35.074", "Si 3.863 5.780 36.343", "Al 1.555 1.931 37.522", "Al 0.014 1.931 39.792", "Al 5.761 1.931 41.793", "Al 5.795 0.039 39.653", "Al 3.863 0.016 41.734", "Al 1.912 5.780 37.786", "Al 0.013 5.781 39.743", "Al 5.780 5.781 41.829", "Al 5.795 3.824 39.653", "Al 3.863 3.847 41.734", "Al 3.863 1.932 43.924", "Al 1.937 1.932 46.012", "Al 0.014 1.932 48.097", "Al 5.788 1.932 50.223", "Al 3.859 1.932 52.295", "Al 1.943 0.010 43.898", "Al 0.013 0.006 45.998", "Al 5.786 0.004 48.086", "Al 3.863 0.007 50.223", "Al 1.935 0.007 52.295", "Al 3.863 5.781 43.924", "Al 1.940 5.781 46.007", "Al 0.014 5.781 48.096", "Al 5.788 5.782 50.223", "Al 3.859 5.782 52.295", "Al 1.943 3.854 43.898", "Al 0.013 3.858 45.998", "Al 5.786 3.859 48.086", "Al 3.863 3.857 50.223", "Al 1.935 3.857 52.295", "Al 0.014 1.932 43.920", "Al 5.789 1.932 46.012", "Al 3.863 1.932 48.098", "Al 1.938 1.932 50.223", "Al 0.010 1.932 52.295", "Al 5.784 0.010 43.898", "Al 3.863 0.007 46.007", "Al 1.940 0.004 48.086", "Al 0.013 0.007 50.223", "Al 5.784 0.007 52.295", "Al 0.014 5.781 43.934", "Al 5.786 5.781 46.007", "Al 3.863 5.781 48.096", "Al 1.938 5.782 50.223", "Al 0.010 5.782 52.295", "Al 5.784 3.854 43.898", "Al 3.863 3.857 46.007", "Al 1.940 3.859 48.087", "Al 0.013 3.857 50.223", "Al 5.784 3.857 52.295"]}, "notes_on_the_results": {"warnings": ["In r²SCAN the fit leaves Al under a mean pressure of 4.2 GPa, which can move a misfitting dopant's energy there by tenths of an eV from a relaxed film's."]}, "run_times": ["r²SCAN relaxation in our DFT code, 22 runs (156 to 157 atoms): 62 to 160 s each on 16 vCPUs (AMD EPYC).", "search of the dopant's sites with the learned potential PET-MAD (156 atoms): 401 s on 16 vCPUs (Intel Xeon).", "r²SCAN single point in our DFT code, 21 runs (1 to 157 atoms): 3 to 273 s each on 16 vCPUs (AMD EPYC).", "HSE06 single point in our DFT code, 7 runs (156 atoms): 129 to 286 s each on 32 vCPUs (AMD EPYC).", "HSE06 single point in our DFT code (156 atoms): 255 s on 16 vCPUs (AMD EPYC).", "r²SCAN relaxation in our DFT code, 7 runs (624 atoms): 327 to 897 s each on 60 vCPUs (Intel Xeon).", "r²SCAN single point in our DFT code, 3 runs (624 atoms): 280 to 427 s each on 32 vCPUs (AMD EPYC).", "r²SCAN band edges of a bulk crystal in our DFT code, 2 runs (2 atoms): 5 s each on 16 vCPUs (AMD EPYC).", "HSE06 band edges of a bulk crystal in our DFT code (2 atoms): 7 s on 16 vCPUs (AMD EPYC)."]}